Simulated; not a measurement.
{"material": "amorphous Co₇₉B₂₁", "nominal_atomic_percent": {"B": 21.0, "Co": 79.0}, "how_its_cells_were_made": "The learned potential PET-OMat-S 1.0 cooled 4 melts of about 100 atoms (starting temperature 2400 to 2600 K) at 66 to 71 K/ps, with its pressure corrected to DFT's, to 45% of their starting temperature, and then to 300 K in a few ps. VASP, in r²SCAN at one k-point, with collinear spin from a ferromagnetic start, then relaxed each glass's atoms and volume at 0 K. So fast a quench leaves more disorder than a real glass has, and the composition may really crystallise or unmix.", "cell": "Number 4 of 4. One cell's values scatter about the glass's.", "atoms_in_the_cell": {"B": 21, "Co": 79}, "structure": {"method": "A learned potential's quench, relaxed in r²SCAN by VASP.", "cubic_cell_side_angstrom": 9.892, "positions_angstrom": {"B": [[4.47, 1.75, 1.29], [8.6, 0.47, 3.81], [5.04, 7.89, 9.71], [7.58, 6.02, 0.48], [9.16, 6.82, 7.64], [6.44, 2.95, 6.0], [0.7, 9.1, 6.26], [0.02, 7.79, 1.5], [3.89, 0.85, 4.87], [7.34, 9.61, 8.28], [0.57, 3.41, 5.82], [7.51, 4.4, 5.99], [6.83, 6.83, 3.23], [5.31, 1.93, 8.21], [9.29, 3.66, 1.83], [4.12, 7.58, 4.3], [5.83, 4.55, 1.36], [1.53, 0.36, 3.26], [6.53, 8.65, 0.83], [3.51, 9.06, 9.6], [3.98, 5.46, 7.57]], "Co": [[6.54, 1.24, 9.62], [2.17, 2.56, 8.31], [2.45, 2.58, 5.82], [7.14, 8.49, 6.66], [1.27, 5.5, 4.89], [6.74, 3.71, 4.13], [6.9, 1.33, 4.48], [0.85, 2.15, 2.13], [5.03, 3.28, 9.88], [7.3, 6.16, 6.95], [5.48, 9.5, 5.19], [0.83, 5.54, 8.68], [7.6, 3.78, 0.31], [8.66, 0.24, 5.9], [5.02, 0.99, 3.12], [3.94, 1.06, 6.87], [5.63, 5.39, 8.98], [9.41, 7.27, 9.57], [1.71, 6.34, 0.92], [5.59, 8.37, 2.92], [8.48, 2.29, 3.04], [9.43, 4.17, 3.96], [8.39, 5.28, 8.74], [1.89, 7.77, 4.9], [0.85, 1.09, 9.61], [1.42, 8.66, 0.06], [2.97, 4.65, 9.18], [6.48, 2.48, 1.92], [1.36, 7.24, 7.17], [7.06, 7.59, 9.05], [2.22, 9.61, 7.91], [6.86, 3.4, 7.92], [9.43, 8.97, 7.91], [5.21, 7.13, 7.44], [8.47, 9.47, 0.11], [3.77, 1.2, 9.3], [7.22, 0.22, 2.2], [0.41, 1.77, 4.51], [7.9, 5.92, 4.63], [9.43, 5.05, 6.43], [9.68, 0.02, 2.05], [6.53, 1.09, 6.89], [0.7, 3.69, 0.24], [5.22, 9.35, 8.27], [3.6, 7.79, 1.36], [3.67, 8.55, 6.28], [9.46, 5.55, 1.31], [3.53, 6.22, 5.75], [8.76, 1.86, 0.73], [2.76, 2.85, 0.92], [4.27, 3.43, 7.42], [3.2, 7.16, 8.7], [5.48, 4.86, 6.03], [7.97, 7.63, 1.76], [3.83, 5.26, 1.32], [2.07, 4.64, 6.9], [2.82, 6.4, 3.2], [2.07, 0.29, 5.35], [1.58, 8.31, 2.48], [5.81, 6.61, 1.24], [5.15, 5.66, 3.5], [7.68, 8.54, 4.2], [0.63, 1.3, 6.96], [9.83, 6.77, 3.4], [2.63, 0.41, 1.46], [9.76, 3.34, 8.02], [0.17, 9.13, 4.25], [9.26, 7.5, 5.79], [3.42, 9.24, 3.58], [2.78, 1.99, 3.48], [4.78, 2.58, 4.99], [4.5, 3.42, 2.62], [8.51, 2.67, 5.94], [5.87, 7.15, 5.16], [3.26, 4.3, 4.45], [8.51, 1.41, 8.26], [4.96, 9.73, 1.01], [7.46, 5.07, 2.39], [1.63, 4.43, 2.56]]}}, "density": {"method": "The volume that VASP's r²SCAN gave after the learned potential's quench.", "known_error": "Against 31 measured amorphous metals it was 3% high on average, and its root-mean-square error in a change was 9%.", "g_per_cm3": 8.38}}